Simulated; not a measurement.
{"step": "Ni(CH2CHCH2)(Cp)* → Ni(CH2CCH2)(Cp)* + H*", "covered_by": "I*, 5 in the cell, or 4.8 a nm²", "abbreviations": {"Cp": "cyclopentadienyl, C5H5"}, "face": "δ-Ni₂Si(100)", "about": "Part of a network of reactions for the thermal atomic layer deposition of Ni2Si on itself. The slab was cut from the crystal at rev-vdW-DF2's lattice (a = 5.016, b = 3.715, c = 7.040 Å), and is 6.9 Å thick, with its lowest 44% of atoms held and Ni outermost. In rev-vdW-DF2 it had the lowest surface energy, by only 1 to 3%, of 57 endings of 9 low-index faces that aren't polar, each in its smallest cell, at chemical potentials midway between those of the film's equilibria with its two neighbouring solids. In rev-vdW-DF2's tests of this slab with Cl, CO and an adatom, a finer k-mesh than the energies' moved an energy of adsorption by up to 0.007 eV (0.5%), a wider cell (where the site was the same) by 0.009 eV (0.7%), and more held layers by 0.07 eV (5.0%), where the percentages are of those energies' mean size. The film is taken to be this form of the crystal, though it may grow in another, or be amorphous.", "method": "Plane-wave PAW DFT in our DFT code. rev-vdW-DF2 made the structures and vibrations, from starts that learned potentials proposed, and r²SCAN+rVV10, optB88-vdW and RPBE are single points on those structures. optB88-vdW is close kin to rev-vdW-DF2, so their agreement shows little. RPBE has no dispersion, so it binds large fragments too weakly, to the slab and to each other. A star marks what is adsorbed. Energies are electronic, with no zero-point energy unless they say so. PET-MAD ran with D3 dispersion. The slab is Ni48Si24, with its lowest 32 atoms held, in a cell of 1.05 nm² by 27.5 Å, with a dipole correction. Its k-mesh is 2×2 shifted for structures and 3×3 for energies, which are extrapolated from a Gaussian smearing of 0.2 eV. Each energy had a search for lower electronic states. rev-vdW-DF2's also tested for a magnet, and the other methods have spin only where it found one. In a bond or a structure the slab's atoms are marked (s) and the layer's (l), and z is from the slab's highest atom under the layer alone. Atoms count as bonded within 1.22 times the sum of their covalent radii plus 0.1 Å, and hollows of different stacking aren't told apart. Wavenumbers are with the slab held still, so by the reduced mass the stretch of a bond to one of its atoms is too low, by up to about half where that atom is much the lighter. The layer is held still too, so the stretch of a heavy atom's bond to one of its light atoms can be several times too low. The layer's copies are spectators, and whatever the equation names is added to them. Every structure has that same count, which stay whole on the slab but are arranged anew, and its energy is taken against the layer alone, as its own search arranged it, which needn't be the lowest way. What is added can squeeze the spectators into the rest of a small cell, which can cost more than on a wide face at this coverage. Only a metal atom that is added, bare or in a complex, may bond to spectators, and not if one of its ligands is their like. Any other bond to one counts as another species, and so as another step. Whether such a layer would form, or last at a process's temperature, isn't tested here. Each reactant and product is at its lowest found, in a cell of its own with the whole layer. But Ni(CH2CHCH2)(Cp)* was sought by landing the free molecule, so a lower form may lie behind a barrier. A path may pass through such a form, and the values still count from the given one.", "the_layer_alone_in_rev-vdW-DF2": {"copies_by_their_bonds": {"I to 2 Ni": 3, "I to 1 Ni and 1 Si": 2}}, "search": "The learned potential PET-MAD began 18 scans and 40 guesses with the bonds half made, tried tops in 128 further arrangements of the spectators, and refined the lowest. DFT tried 3 of its lowest paths, and a lower one may exist. Moves between sites, of the spectators too, are taken to be faster than the step.", "known_errors": ["Against 15 barriers of small molecules on Ru, Rh, Ir and NiAl, derived from measurements (three are those of functionals that match molecular beams, one of them RPBE), the mean absolute error was 0.41 eV (46% of the mean size) in rev-vdW-DF2, 0.50 (55%) in r²SCAN+rVV10, 0.35 (39%) in optB88-vdW and 0.16 (18%) in RPBE. On average rev-vdW-DF2 put the 7 from the gas 0.56 eV (77%) too low, the 5 splittings on the surface 0.29 eV (31%) too low and the 3 recombinations 0.28 eV (22%) too high. In rev-vdW-DF2, 29 differences between them of over 0.2 eV (0.87 on average) were 58% off, and 86% had the right sign. So rev-vdW-DF2 missed our pass mark (0.2 eV and 25%, with differences under 50% off and 85% right in sign). RPBE met it. Trends between faces are barely tested. No measured case had a halogen, a precursor or a large ligand, or was on Mo or a silicide.", "In all 26 whole reactions that were checked against tabulated enthalpies (of metal halides, carbonyls and RuO₄), all four methods put the way from the gaseous precursor to the film too far uphill, by a mean 1.6 to 1.9 eV a molecule (47% to 57% of the mean size). Their spread doesn't show this error, and how it's shared among the steps is unknown.", "That check is of clean faces. Among spectators only two values were checked, water's binding among O on Ru and CO's barrier to burning among O on Rh (with 0.44 of a layer, against the measured 0.5), and the mean absolute error was 0.18 eV (20% of the mean size) in rev-vdW-DF2, 0.33 (37%) in r²SCAN+rVV10, 0.18 (21%) in optB88-vdW and 0.27 (30%) in RPBE. These are too few for a pass.", "A lower arrangement may exist. A fragment that is no step's reactant has seldom had such a start.", "Of 161 random states and tops on covered faces, a search twice as long from another seed found one lower by over 0.1 eV for 29 (18%), by 1.12 eV at most, and only a higher one for 25. It found one for 1 of the 2 that had none.", "In 14 random cases with no spin in the narrower cells, VASP's r²SCAN+rVV10 gave the saddles' heights over their two ends within 0.008 eV of this program's on average (1.0% of their mean size), and 0.04 eV at worst."], "outcome": "The top is a saddle that was converged on DFT's forces, with a negative curvature along its mode. DFT relaxations from its two sides gave the structures before and after it. Those could stop at 0.05 eV/Å, so either may be a shelf and no true minimum.", "top_above_the_reactants_eV": {"covered": {"rev-vdW-DF2": 1.12, "r²SCAN+rVV10": 1.17, "optB88-vdW": 1.26, "RPBE": 1.35, "range": "0.23 eV, 19% of their mean size (0.14 eV without RPBE)"}, "clean": {"rev-vdW-DF2": 1.51, "r²SCAN+rVV10": 1.52, "optB88-vdW": 1.65, "RPBE": 1.68}}, "top_above_the_free_molecule_eV": {"covered": {"rev-vdW-DF2": 0.29, "r²SCAN+rVV10": 0.19, "optB88-vdW": 0.21, "RPBE": 1.98, "range": "1.79 eV, 268% of their mean size (0.10 eV without RPBE)", "signs": "agree"}, "clean": {"rev-vdW-DF2": -1.75, "r²SCAN+rVV10": -2.04, "optB88-vdW": -1.45, "RPBE": 0.39}}, "rates": {"about": "By transition-state theory, at kT/h over the highest in free energy of the top and the two sides, with no tunnelling, diffusion or count of equivalent paths. Where two fragments meet, a constant is per site, and is to be multiplied by both coverages. The adsorbate's atoms vibrate harmonically on a rigid slab, with imaginary modes and those under 50 cm⁻¹ raised to that, which understates the entropy of what is loosely bound. They leave out the layer's own vibrations and the entropy of its arrangements. The products apart have no energy here, so no rise to them is counted.", "°C": [200, 300, 400], "forward": {"rev-vdW-DF2_zero_point_change_to_the_top_eV": -0.18, "rev-vdW-DF2_prefactor_over_the_top_at_300_°C_per_s": "6.0e+12", "log10_rate_constant_per_s": {"rev-vdW-DF2": [2.7, 4.5, 5.8], "r²SCAN+rVV10": [2.1, 4.1, 5.4], "optB88-vdW": [1.2, 3.3, 4.8], "RPBE": [0.2, 2.5, 4.1], "range": [2.5, 2.0, 1.7], "range_without_RPBE": [1.5, 1.2, 1.0]}}, "from_the_gas": {"about": "Of an ideal gas that is trapped at every collision, and then either leaves or takes this step, on 15 sites a nm². It assumes a free way to where the path begins, which may be a ready hole in the layer, so the real chance may be orders of magnitude lower.", "collisions_per_site_and_s_at_10_Pa": [6300.0, 5700.0, 5300.0], "log10_chance_per_collision_if_the_way_in_is_free": {"rev-vdW-DF2": [-6.8, -6.3, -5.9], "r²SCAN+rVV10": [-5.7, -5.4, -5.2], "optB88-vdW": [-5.9, -5.6, -5.3], "RPBE": [-24.8, -21.2, -18.6], "range": [19.1, 15.8, 13.4], "range_without_RPBE": [1.1, 0.9, 0.7]}}}, "in_rev-vdW-DF2": {"apart": {"Ni(CH2CHCH2)(Cp)*": "C to 1 Ni"}, "along_the_path": {"before": {"eV_against_the_top_on_the_structures_mesh": -0.75, "parting_C5–H6_Å": 1.14, "bonded": "C to 1 Ni; H to 1 Ni"}, "top": {"eV_against_the_top_on_the_structures_mesh": 0.0, "parting_C5–H6_Å": 1.86, "bonded": "C to 1 Ni; H to 1 Ni"}, "after": {"eV_against_the_top_on_the_structures_mesh": -0.15, "parting_C5–H6_Å": 2.35, "bonded": "C to 1 Ni; H to 1 Ni and 1 Si"}}, "at_the_top": {"bonds_to_the_slab_Å": {"C5–Ni(s)": [1.95], "H6–Ni(s)": [1.5]}, "own_bonds_Å": {"Ni1–C2": 1.99, "Ni1–C5": 1.96, "C2–C5": 1.43, "Ni1–C7": 1.99, "C5–C7": 1.42, "Ni1–C10": 2.09, "Ni1–C12": 2.12, "C10–C12": 1.44, "Ni1–C14": 2.13, "C12–C14": 1.42, "Ni1–C16": 2.08, "C14–C16": 1.44, "Ni1–C18": 2.12, "C10–C18": 1.42, "C16–C18": 1.43}, "bader_charge_e": -0.05, "bader_charges_e": {"Ni1": 0.6, "C2": -0.14, "C5": -0.21, "C7": -0.13, "C10": -0.11, "C12": -0.11, "C14": -0.1, "C16": -0.11, "C18": -0.1}, "work_function_eV": {"the_layer_alone": 5.03, "with_it": 4.58}, "wavenumbers_cm-1": "649i 43 51 62 69 89 98 147 210 242 282 304 320 378 418 435 462 529 564 578 689 740 767 774 817 819 821 877 881 897 901 933 985 1000 1005 1036 1039 1110 1165 1243 1291 1324 1333 1396 1419 1420 1435 1800 2977 2980 3070 3089 3129 3132 3141 3147 3155", "to_the_nearest_spectators_Å": ["H9–I(l) 2.89", "H15–I(l) 3.03", "H13–I(l) 3.09"], "structure_Å": "Ni1 0.00 0.00 3.46; C2 1.06 -1.41 2.53; H3 1.83 -1.73 3.25; H4 0.52 -2.23 2.04; C5 1.17 -0.14 1.89; H6 -0.43 -0.16 0.96; C7 1.62 0.91 2.74; H8 2.40 0.70 3.48; H9 1.55 1.95 2.41; C10 -0.52 1.12 5.14; H11 0.06 1.96 5.51; C12 -1.59 1.21 4.17; H13 -1.94 2.12 3.70; C14 -2.07 -0.10 3.94; H15 -2.86 -0.38 3.24; C16 -1.30 -1.00 4.74; H17 -1.41 -2.08 4.76; C18 -0.38 -0.24 5.53; H19 0.34 -0.64 6.24; Ni(s) 0.69 0.19 0.03; I(l) -0.35 4.05 1.84; I(l) -5.53 -0.69 1.84; I(l) -4.07 3.11 1.69"}}, "notes": ["Ni(CH2CHCH2)(Cp)* is bound differently on the clean face (Ni to 3 Ni and 2 Si; C to 2 Ni; C to 1 Ni (×5)), so the two faces' values are of unlike states.", "In RPBE the reactant lies above the free molecule at this structure, so barriers and rates from that state mean little there."], "doubts": ["The barrier to getting through the layer from the gas has no estimate here, and may be what limits this step.", "Some of these results are doubtful; see the notes after them."], "notes_on_the_results": {"doubts": ["Ni(CH2CHCH2)(Cp)* on the clean face has a ring that lies on the slab, and holds its Ni by only one carbon, so it's well on the way to splitting."]}, "run_times": ["a search for a fragment's layers with the learned potential PET-MAD (82 atoms): 1,012 s on 16 vCPUs (AMD EPYC).", "anneals by molecular dynamics, and relaxations with a learned potential, and not DFT (77 atoms): 121 s on one shared H100.", "relaxations with a learned potential, and not DFT (77 atoms): 2 s on one shared H100.", "rev-vdW-DF2 relaxation of a slab in our DFT code, 5 runs (77 atoms): 70 to 142 s each on 16 vCPUs (AMD EPYC, Intel Xeon).", "rev-vdW-DF2 single point on a slab in our DFT code, with a search for lower electronic states, 4 runs (77 to 96 atoms): 26 to 502 s each on 16 vCPUs (AMD EPYC, Intel Xeon).", "a search for a fragment's poses with the learned potential PET-MAD (91 atoms): 1,487 s on 16 vCPUs (AMD EPYC).", "a search for a step's saddles with the learned potential PET-MAD, 2 runs (91 to 96 atoms): 1,680 to 2,231 s each on 16 vCPUs (AMD EPYC, Intel Xeon).", "a search for a fragment's poses among spectators with the learned potential PET-MAD (96 atoms): 1,381 s on 16 vCPUs (Intel Xeon).", "rev-vdW-DF2 search for a saddle and its ends in our DFT code, with the learned potential PET-MAD choosing the steps (96 atoms): 13,582 s on 16 vCPUs (Intel Xeon).", "r²SCAN+rVV10 single point on a slab in our DFT code, with a search for lower electronic states, 2 runs (77 to 96 atoms): 138 to 247 s each on 16 vCPUs (AMD EPYC, Intel Xeon).", "optB88-vdW single point on a slab in our DFT code, with a search for lower electronic states, 2 runs (77 to 96 atoms): 50 to 82 s each on 16 vCPUs (AMD EPYC, Intel Xeon).", "RPBE single point on a slab in our DFT code, with a search for lower electronic states, 2 runs (77 to 96 atoms): 61 to 72 s each on 16 vCPUs (Intel Xeon).", "rev-vdW-DF2 force constants of an adsorbate by finite differences in our DFT code, 4 runs (96 atoms): 728 to 1,944 s each on 16 vCPUs (Intel Xeon)."]}